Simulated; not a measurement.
{"formula": "HfZr4TiSi4", "space_group": "P4/m", "property": "relaxed structure and formation energy", "method": {"name": "r²SCAN", "program": "dft", "known_error": "On alloys and other crystals with few anions or none in our tests, it missed measured formation enthalpies by 0.05 eV per atom and volumes by 1.5% on average. Its competing phases and elements may have used any of our builds. Put on one zero, their energies agreed within 0.13 meV per atom in nine of ten, but about one magnetic run in fifty ended in another state."}, "notes": ["A learned potential took the relaxation's first steps, and DFT finished it. No distortion of lower symmetry was looked for, except any that an order of spins or orbitals brings, so the crystal may be unstable against one.", "The values with spin–orbit coupling rest on a further run, with no atom moved and the spins started along c. All the others leave it out.", "The hull is built from a list of measured and predicted phases of these elements, in the same method. Most of those were relaxed by a learned potential and then loosely by DFT, which in a few left the potential's cell as it was.", "In our tests the cohesive energies of 22 transition metals missed by 0.4 eV per atom on average, and a compound carries its elements' errors in proportion.", "The states at the Fermi level are averaged over about 0.1 eV.", "Our list of phases has no other structure of this formula, so none was compared.", "r²SCAN can give a metal moments that are too large, or that the real one lacks, and can choose the wrong order."], "values": {"formation_energy_eV_per_atom": -0.902, "energy_above_hull_meV_per_atom": 15, "cohesive_energy_eV_per_atom": 6.15, "band_gap_eV": 0.0, "states_at_fermi_level_per_eV_per_atom": 0.57, "unenhanced_sommerfeld_coefficient_mJ_per_K2_per_mol_of_atoms": 1.34, "density_g_per_cm3": 6.44, "volume_Å3_per_atom": 18.14, "magnetic_order": "antiferromagnetic", "kind_of_order_is_decided_in_this_method": true, "net_moment_μB_per_formula_unit": 0.0, "formation_energy_with_spin_orbit_eV_per_atom": -0.903, "band_gap_with_spin_orbit_eV": 0.0, "states_at_fermi_level_with_spin_orbit_per_eV_per_atom": 0.57, "dimensions_of_bonding": 3, "is_polar": false, "nearest_neighbours_Å": {"Si–Si": 2.45, "Zr–Si": 2.73, "Ti–Si": 2.75, "Hf–Si": 2.77}, "neighbours": {"Hf": "4 Si at 2.77 Å, 8 Zr at 3.20 Å and 2 Hf at 3.74 Å", "Zr": "6 Si (2 at 2.73, 2 at 2.80 and 2 at 2.83 Å), 2 Ti at 3.17 Å, 2 Hf at 3.20 Å and 7 Zr at 3.42 to 3.74 Å", "Ti": "4 Si at 2.75 Å and 8 Zr at 3.17 Å [distorted cuboctahedron]", "Si": "1 Si at 2.45 Å, 6 Zr (2 at 2.73, 2 at 2.80 and 2 at 2.83 Å), 1 Ti at 2.75 Å and 1 Hf at 2.77 Å"}, "shortest_distances_of_other_pairs_Å": {"Ti–Ti": 3.74}, "lowest_mixture_of_other_formulas": [{"formula": "Zr3Si2", "space_group": "P4/mbm", "share_of_atoms": 0.571, "formation_energy_eV_per_atom": -0.928, "structure_is_from": "the Materials Project"}, {"formula": "Hf3Ti2Si3", "space_group": "P6_3/mcm", "share_of_atoms": 0.229, "formation_energy_eV_per_atom": -0.866, "structure_is_from": "our own calculations"}, {"formula": "Zr2Ti3Si4", "space_group": "P2_1/c", "share_of_atoms": 0.129, "formation_energy_eV_per_atom": -0.961, "structure_is_from": "Alexandria"}, {"formula": "HfZr2Si2", "space_group": "P4/mbm", "share_of_atoms": 0.071, "formation_energy_eV_per_atom": -0.911, "structure_is_from": "OQMD"}], "energy_above_that_mixture_meV_per_atom": 15}, "structure": {"cell": {"a": 6.968, "c": 3.737}, "sites": [["Hf", "1a", 0, 0, 0], ["Zr", "4k", 0.1755, 0.3283, 0.5], ["Ti", "1c", 0.5, 0.5, 0], ["Si", "4j", 0.1252, 0.623, 0]], "relaxed_in": "r²SCAN", "before_relaxation": {"source": "a calculated one, made by putting other elements into a structure from the Materials Project or the Crystallography Open Database and relaxing it with the learned potential PET-OMat", "space_group": "P4/m", "cell": {"a": 6.969, "c": 3.745}, "sites": [["Hf", "1a", 0, 0, 0], ["Zr", "4k", 0.1764, 0.3274, 0.5], ["Ti", "1c", 0.5, 0.5, 0], ["Si", "4j", 0.127, 0.6218, 0]]}}, "notes_on_the_results": {"notes": ["The formation energy is relative to hcp Hf, ω-Zr (lower in r²SCAN than its usual form), ω-Ti (lower in r²SCAN than its usual form) and diamond Si."]}, "run_times": {"relaxation_and_ground_state": ["The learned potential PET-MAD, first guess at the structure, which DFT may not use (10 atoms): 11 s on 4 vCPUs (AMD EPYC).", "r²SCAN single point, 5 runs (10 atoms): from 9 s (180 k-points, light settings) to 19 s (192 k-points, spin-polarised, light settings) on 4 vCPUs (AMD EPYC), summing to 75 s.", "r²SCAN single point, 9 runs (spin-polarised): from 9 s (20 atoms, 90 k-points, light settings) to 62 s (40 atoms, 64 k-points, light settings) on 16 vCPUs (AMD EPYC), summing to 3.6 min.", "r²SCAN relaxation, 2 runs (spin-polarised): 18 s (10 atoms, 216 k-points, 5 steps) and 30 s (20 atoms, 108 k-points, 4 steps) on 16 vCPUs (AMD EPYC).", "r²SCAN single point with band energies (20 atoms, 250 k-points, bands at 111 k-points, spin-polarised): 56 s on 16 vCPUs (AMD EPYC).", "r²SCAN single point with density of states (20 atoms, 54 k-points, 432-point k-mesh for the density of states, spin-polarised): 24 s on 16 vCPUs (AMD EPYC).", "r²SCAN+SOC single point with density of states (20 atoms, 54 k-points, 432-point k-mesh for the density of states): 99 s on 16 vCPUs (AMD EPYC).", "Together these used 2.1 vCPU-hours."]}}